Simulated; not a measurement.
{"formula": "MgZnSn2As4", "space_group": "I-4", "property": "orbital make-up of the electronic states", "method": {"name": "r²SCAN+rVV10, with Löwdin's projections of the states", "program": "our DFT code", "known_error": "In our tests on 61 crystals, our DFT code and VASP agreed within 0.05 eV on a centre and 1 point on a share nine times in ten, but another choice of orbitals often changes a share by 10 to 60% of itself, and typically moves a centre by 0.1 eV, or by 0.3 for an early metal's d and 0.7 for a metal's p."}, "notes": ["Our DFT code projects the states on free atoms' orbitals, made orthogonal by Löwdin's method, and our own script averages over energy, so counts and shares are approximate.", "A shell's centre is the mean energy of the middle 80% of its filled states, over all its element's atoms, and its marks are the means around their 10% and 90% points. Its count includes its share of the bonds, so a formally empty shell has one too.", "In our tests against measurement (in arXiv:1505.05245 and arXiv:2007.11150), r²SCAN put the d states of Zn and Cd 1.6 to 3.2 eV too high.", "Energies are from the valence-band top, and states are counted down to −17 eV. A shell may have gaps between its marks, so its centre is a mean and needn't be a level. Weight in a distant band can pull a mark far out, and the centre too.", "The shares of the highest filled and the lowest empty state are means over any states that are degenerate with them. Those within 0.3 eV can differ, since a flatter band nearby can outweigh that state.", "The rest of the states lies in shells that aren't named, such as most elements' outer s, or in no orbital, as between the atoms. Most metals' empty p shells aren't projected on, so their neighbours' counts and shares take in part of that weight.", "These states are calculated without spin–orbit coupling, which would split Sn 5p."], "caution": "Some of these results are doubtful; see the notes after them.", "values": {"filled_shells": {"Zn 3d": {"electrons_per_atom": 10.0, "centre_eV": -6.79, "lower_mark_eV": -7.1, "upper_mark_eV": -6.5}, "Sn 5s": {"electrons_per_atom": 1.3, "centre_eV": -7.94, "lower_mark_eV": -11.9, "upper_mark_eV": -5.2}, "Sn 5p": {"electrons_per_atom": 2.2, "centre_eV": null, "lower_mark_eV": null, "upper_mark_eV": -1.6}, "As 4s": {"electrons_per_atom": 1.7, "centre_eV": -10.63, "lower_mark_eV": -11.9, "upper_mark_eV": -5.6}, "As 4p": {"electrons_per_atom": 4.1, "centre_eV": -2.45, "lower_mark_eV": -5.7, "upper_mark_eV": -0.8}}, "shares_within_0.3_eV_of_the_valence_band_top_percent": {"As 4p": 90, "Sn 5p": 4, "Zn 3d": 2, "As 4s": 1, "the rest": 4}, "shares_within_0.3_eV_of_the_conduction_band_bottom_percent": {"As 4p": 31, "As 4s": 23, "Sn 5s": 22, "Sn 5p": 1, "the rest": 22}, "shares_of_the_highest_filled_state_percent": {"As 4p": 93, "Sn 5p": 2, "Zn 3d": 2, "the rest": 3}, "shares_of_the_lowest_empty_state_percent": {"As 4s": 28, "Sn 5s": 24, "As 4p": 21, "the rest": 26}}, "structure": {"cell": {"a": 5.942, "c": 11.85}, "sites": [["Mg", "2a", 0, 0, 0], ["Zn", "2c", 0, 0.5, 0.25], ["Sn", "2b", 0, 0, 0.5], ["Sn", "2d", 0, 0.5, 0.75], ["As", "8g", 0.2375, 0.2592, 0.1288]], "relaxed_in": "r²SCAN+rVV10", "starting_structure": "a calculated one from the Open Quantum Materials Database"}, "ground_state": {"method": "r²SCAN+rVV10", "program": "our DFT code", "energy_above_hull_meV_per_atom": 8, "magnetic_order": "none"}, "notes_on_the_results": {"notes": ["Part of Sn 5p lies far down, among the s bands, which pull its lower mark down to −10.9 eV, and can pull its centre too, which comes out at −4.29 eV, so neither is given as a value.", "At the conduction-band bottom the band is so light that few k-points lie near it, so the shares within 0.3 eV of it may be off by 10 points.", "The remaining notes are on the crystal's structure and ground state.", "At its size, the gap in r²SCAN+rVV10 is typically 20 to 40% too narrow, by our tests, and can be under half the real one."]}, "run_times": {"this_property": ["Our DFT code, r²SCAN+rVV10 single point with density of states (8 atoms, 6×6×6 k-mesh, 11×11×11 k-mesh for the density of states): 34 s on 16 vCPUs (Intel Xeon)."]}}